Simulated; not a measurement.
{"step": "H in the O vacancy → the vacancy + H on a nearby anion, in a cell of charge +1", "site": "a vacancy of O", "place": "6.6 Å into the amorphous In₃GaZn₂O₈ from interface 2, amorphous In₃GaZn₂O₈ over amorphous Al₂O₃", "stack": "amorphous Al₂O₃ on amorphous In₃GaZn₂O₈", "series": ["the reactions of one O vacancy (at O95, a vacancy of O) in a stack of amorphous Al₂O₃ on amorphous In₃GaZn₂O₈, by the reagent", "the step H in the O vacancy → the vacancy + H on a nearby anion, in a cell of charge +1, at the O vacancy of amorphous In₃GaZn₂O₈ in a stack of amorphous Al₂O₃ on amorphous In₃GaZn₂O₈, by its depth at interface 2, amorphous In₃GaZn₂O₈ over amorphous Al₂O₃", "H in the O vacancy → the vacancy + H on a nearby anion, in a cell of charge +1, at the vacancy that O95 leaves in a stack of amorphous Al₂O₃ on amorphous InGa₃Zn₂O₈, and in stacks made from the same glass, by the channel's share of In among In and Ga"], "model": "The clean cell has 270 atoms and is 11.0 × 11.0 Å in the plane. It repeats 15 Å of amorphous In₃GaZn₂O₈ and 12 Å of amorphous Al₂O₃, with no vacuum. The periodic stack has 15 Å of amorphous In₃GaZn₂O₈ and 12 Å of amorphous Al₂O₃, with two abrupt interfaces and no hydrogen. Both glasses were melted and quenched together, with walls to keep their cations from mixing, on the learned potential NEP89, and then annealed on the learned potential PET-MAD, while a restraint kept the layers from polarising along the normal. This one was chosen from 8 that r²SCAN relaxed, by their energies, gaps, built-in fields and odd coordinations. It was quenched as InGaZnO₄, and In then replaced half of the Ga, evenly in depth and on the sites with more neighbours. r²SCAN aged it by keeping whichever of 882 local disturbances lowered it, and relaxed its atoms and its period at a fixed area. The glass rearranged on that replacement, with atoms moving by up to 2.1 Å, so a site may have other neighbours than in the InGaZnO₄ stack. It is one model of many possible local structures.", "method": "Plane-wave PAW DFT in our DFT code, with waves that fade out about a cutoff of 510 eV and end at 561, the one k-point (¼, ¼, ¼) and 0.01 eV of Gaussian smearing. A model of springs sketched routes for this step, with its possible partners and the sides from which they meet. A learned potential followed those, and proposed 4 routes. The meta-GGA r²SCAN took a single point at each one's top, and relaxed the ends of each, with all atoms free in a fixed lattice. It ran a climbing-image nudged elastic band of five inner images on 3 of them, and the one with about the lowest top is given, with a preference for the named bonds and for low ends. The screened hybrid HSE06 then relaxed that route's ends and band again. The values in the double range-separated hybrid HISS are single points on HSE06's structures. A charge's periodic images are removed by this study's own solution of Komsa and Pasquarello's model for layered dielectrics. A band edge is the bulk's in the same functional, lined up by the potential in its layer. Every functional's start, top and end were solved with a search for lower electronic states. This is one step at one site of one model, and another mechanism can be lower. The energies have no vibrations, tunnelling or temperature.", "known_errors": "Against 10 measured activation energies of H₂'s reaction with dangling bonds and of the H's loss, with zero-point terms, HSE06 was 0.35 eV off on average (16% of their size). That missed our marks, but beat predicting no change between like cases. The others' mean misses were: HISS 0.36 eV (17%), r²SCAN 0.39 eV (18%). At the Si and Ge of a channel, its barriers counted from H₂ in the gas were on average 0.33 eV too low (21%), and its energies to free an H atom 0.48 eV too high (18%). Some of the measured barriers count from H₂ dissolved in the oxide, which could move that first error by 0.1 eV (6%) either way. Those are all in Si, SiGe, SiC or SiO₂, and no other material's, passivant's or step's energy was checked. In 162 cases drawn at random, a wider search from another seed found a top over 0.1 eV lower in r²SCAN for 11, by up to 1.05 eV (65% of its barrier). In 124 cases, VASP's r²SCAN barrier on the same structures differed by 0.01 eV on average (0.9%).", "notes": ["In r²SCAN the program warned that an end may lie above its minimum, which would make the barrier from it too low.", "The two paths differ in whether In38–O132 and Zn43–O104 change, so some of the functionals' spread may come from that.", "In HSE06, HISS and r²SCAN the end has two electrons in the stack's own bands, or on atoms further from the site. Its energy then may depend on this thin cell, so no barrier or reaction energy uses it."], "conventions": "The reaction energy is the end's less the start's. Each is this route's own local minimum, with the reactants or the products side by side, and their lowest form can lie well under it. Atoms keep their numbers in the clean stack, but for added ones and the site's own H, which follow those, and z runs across the layers. Each near atom is given in one periodic image, so a bond may cross the cell's edge. An IAO charge is an atom's charge in our DFT code's intrinsic atomic orbitals. This thin cell's gap is wider than the bulk's, so it can hold a carrier on atoms that it would leave in a thick layer.", "bonds_in_HSE06": {"broken": ["In6–O258", "In17–H271", "Ga18–O78", "In22–O64", "In23–H271", "In29–O245", "In38–O132", "Zn41–O81"], "formed": ["In13–O78", "Ga18–O193", "In29–O203", "In38–O138", "Zn43–O104", "O245–H271"]}, "barrier_eV": {"HSE06": 0.87, "HISS": 1.21, "r²SCAN": 0.69}, "agreement_of_the_functionals": {"spread_of_the_barrier": "0.52 eV, or 60% of HSE06's barrier"}, "paths": {"HSE06": {"distance_along_it_angstrom": [0.0, 0.91, 1.76, 2.61, 3.32, 4.13, 4.86], "uncorrected_energy_eV": [0.0, 0.07, 0.08, 0.89, 0.05, -0.17, -0.27], "lengths_angstrom": {"In6–O258": [2.16, 2.16, 2.23, 2.25, 2.34, 2.58, 2.82], "In13–O78": [2.83, 2.47, 2.34, 2.23, 2.14, 2.19, 2.18], "In13–H271": [2.5, 2.65, 2.62, 2.54, 2.47, 2.66, 2.69], "In17–H271": [1.79, 1.8, 1.76, 1.9, 2.42, 2.53, 2.63], "Ga18–O78": [1.96, 2.51, 2.95, 2.98, 3.03, 3.02, 3.04], "Ga18–O193": [2.94, 2.17, 1.99, 1.97, 1.97, 1.98, 1.96], "In22–O64": [2.3, 2.3, 2.26, 2.22, 2.37, 2.73, 3.04], "In23–H271": [2.09, 2.02, 2.09, 2.73, 3.07, 3.44, 3.64], "In29–O203": [3.06, 3.07, 3.15, 3.11, 2.95, 2.69, 2.38], "In29–O245": [2.23, 2.21, 2.21, 2.29, 2.34, 2.63, 2.9], "In38–O132": [2.24, 2.26, 2.34, 2.32, 2.32, 2.41, 2.55], "In38–O138": [2.9, 2.82, 2.55, 2.46, 2.41, 2.37, 2.35], "Zn41–O81": [2.16, 2.25, 2.42, 2.43, 2.41, 2.47, 2.55], "Zn43–O104": [2.47, 2.26, 2.15, 2.1, 2.06, 2.05, 2.06], "O245–H271": [2.69, 2.65, 2.38, 1.44, 0.97, 0.98, 1.0]}}, "r²SCAN": {"distance_along_it_angstrom": [0.0, 0.87, 1.48, 2.37, 2.96, 3.69, 4.48], "uncorrected_energy_eV": [0.0, -0.05, -0.04, 0.7, -0.19, -0.42, -0.53], "lengths_angstrom": {"In6–O258": [2.18, 2.19, 2.23, 2.27, 2.34, 2.49, 2.56], "In13–O78": [2.71, 2.39, 2.33, 2.23, 2.15, 2.18, 2.18], "In13–H271": [2.54, 2.69, 2.64, 2.54, 2.47, 2.63, 2.7], "In17–H271": [1.79, 1.79, 1.77, 1.89, 2.34, 2.47, 2.61], "Ga18–O78": [2.01, 2.64, 2.92, 2.97, 3.0, 3.0, 2.99], "Ga18–O193": [2.77, 2.07, 1.99, 1.97, 1.97, 1.98, 1.97], "In22–O64": [2.29, 2.29, 2.28, 2.23, 2.35, 2.52, 2.88], "In23–H271": [2.09, 2.03, 2.09, 2.75, 3.04, 3.34, 3.64], "In29–O203": [3.08, 3.1, 3.18, 3.14, 3.04, 2.77, 2.39], "In29–O245": [2.22, 2.21, 2.21, 2.29, 2.36, 2.52, 2.88], "In38–O138": [2.75, 2.65, 2.48, 2.4, 2.36, 2.35, 2.35], "Zn41–O81": [2.19, 2.32, 2.44, 2.46, 2.47, 2.48, 2.53], "O245–H271": [2.66, 2.62, 2.43, 1.46, 0.97, 0.98, 1.0]}}}, "hydrogen's_vibrations_in_r²SCAN": {"moving_atoms_with_all_others_held": ["H271"], "harmonic_modes_per_cm": {"start": [755, 854, 1659], "top": ["1157i", 827, 1184], "end": [1052, 1099, 2871]}, "zero_point_energy_to_add_eV": {"barrier": {"H": -0.078, "D": -0.055}, "reverse_barrier": {"H": -0.187, "D": -0.132}, "reaction_energy": {"H": 0.109, "D": 0.077}}}, "rates": {"about": "Estimates as (kT/h) exp(−barrier/kT), with any zero-point term above, and with no entropy or tunnelling. They are for atoms that already lie as at that end, so the supply of a reactant isn't in them. A barrier under 0.15 eV has none, nor has a path with no top between its ends, or an end that is held or that lies over a dip. The isotope ratio is from the harmonic partition functions of the modes above. An error of 0.1 eV is a factor of 18 at 125 °C, and of 6 at 400 °C.", "forward at 125 °C": {"log10_per_second": {"HSE06": 2.9, "HISS": -1.4, "r²SCAN": 5.2}, "spread_in_decades": 6.6, "rate_over_that_with_D_for_every_moving_H": 2.1}, "forward at 400 °C": {"log10_per_second": {"HSE06": 7.2, "HISS": 4.7, "r²SCAN": 8.6}, "spread_in_decades": 3.9, "rate_over_that_with_D_for_every_moving_H": 1.7}}, "electrons_in_HSE06": {"gap of amorphous In₃GaZn₂O₈, eV": 2.26, "start": {"iao_charges": {"H271": -0.24, "Zn60": 1.51, "In23": 1.13, "In17": 1.02, "In13": 1.18, "O245": -0.91}, "localised orbitals over the valence edge of amorphous In₃GaZn₂O₈": [{"eV": -0.08, "spin": "both", "filling": 1.0, "largest_shares": {"H271": 0.2, "O258": 0.16, "O243": 0.11, "O64": 0.07}}]}, "top": {"iao_charges": {"H271": 0.09, "Zn60": 1.51, "In23": 1.07, "In17": 0.79, "In13": 1.18, "O245": -0.86}, "localised orbitals over the valence edge of amorphous In₃GaZn₂O₈": [{"eV": 1.34, "spin": "both", "filling": 1.0, "largest_shares": {"H271": 0.21, "O245": 0.15, "In17": 0.1, "O64": 0.07}}]}, "end": {"iao_charges": {"H271": 0.34, "Zn60": 1.49, "In23": 1.13, "In17": 1.1, "In13": 1.17, "O245": -0.84}}}, "ends_in_HSE06": {"start": [{"atom": "H271", "bonds_angstrom": {"In17": 1.792, "In23": 2.091}, "bond_angles_degrees": [112.1]}, {"atom": "Zn60", "bonds_angstrom": {"O126": 1.95, "O263": 1.972, "O64": 1.982, "O140": 1.995}, "bond_angles_degrees": [91.4, 101.9, 105.5, 108.3, 114.7, 134.9]}, {"atom": "In23", "bonds_angstrom": {"O227": 2.014, "O140": 2.086, "H271": 2.091, "O238": 2.155, "O232": 2.316, "O258": 2.386}}, {"atom": "In17", "bonds_angstrom": {"H271": 1.792, "O131": 2.052, "O75": 2.14, "O243": 2.215, "O64": 2.262, "O238": 2.307}}, {"atom": "In13", "bonds_angstrom": {"O140": 2.062, "O129": 2.068, "O245": 2.101, "O258": 2.153, "O85": 2.176}}, {"atom": "O245", "bonds_angstrom": {"Zn43": 2.061, "In36": 2.093, "In13": 2.101, "In29": 2.23}, "bond_angles_degrees": [92.4, 93.5, 102.4, 111.5, 124.8, 125.5]}], "end": [{"atom": "H271", "bonds_angstrom": {"O245": 1.0}}, {"atom": "Zn60", "bonds_angstrom": {"O126": 1.963, "O263": 1.964, "O64": 1.968, "O140": 1.984}, "bond_angles_degrees": [87.7, 103.1, 106.5, 111.1, 111.4, 131.7]}, {"atom": "In23", "bonds_angstrom": {"O227": 2.029, "O258": 2.114, "O140": 2.119, "O238": 2.169, "O232": 2.298}}, {"atom": "In17", "bonds_angstrom": {"O131": 2.075, "O64": 2.111, "O243": 2.112, "O75": 2.131, "O238": 2.166}}, {"atom": "In13", "bonds_angstrom": {"O129": 2.112, "O140": 2.118, "O258": 2.13, "O78": 2.184, "O85": 2.222, "O245": 2.266}}, {"atom": "O245", "bonds_angstrom": {"H271": 1.0, "In36": 2.12, "Zn43": 2.2, "In13": 2.266}, "bond_angles_degrees": [86.7, 93.7, 103.1, 103.9, 137.2, 139.3]}]}, "near_atoms_in_HSE06_angstrom": {"start": {"H271": [-0.26, 0.73, -0.55], "O245": [0.32, -0.93, 1.49], "In17": [0.98, 0.25, -1.75], "O140": [-2.37, -0.63, -0.42], "In13": [-1.6, -0.06, 1.41], "In36": [2.11, 0.15, 1.48], "O64": [0.56, -1.94, -1.37], "O258": [-1.61, 1.98, 0.74], "In23": [-2.1, 1.17, -1.45], "Zn50": [0.25, 2.69, -0.12], "Zn60": [-1.41, -2.16, -1.26], "O75": [2.76, 0.31, -0.57], "O224": [1.15, 2.17, 1.53], "In29": [0.91, -2.86, 0.54], "O243": [1.44, 2.42, -1.7], "O238": [-0.78, 0.85, -3.12], "O261": [2.82, -1.99, 1.07], "O85": [-0.97, 0.63, 3.38], "Zn43": [0.31, -1.07, 3.54], "O263": [-1.24, -3.41, 0.25], "In6": [-0.83, 2.59, 2.66], "O129": [-2.34, -1.56, 2.62], "O104": [0.5, -3.41, 2.77], "O70": [2.29, -0.97, 3.57], "In22": [1.71, -2.88, -3.12], "O78": [-3.74, 1.05, 2.9], "O203": [3.1, -3.33, -1.54], "Ga18": [-2.61, 0.11, 4.21], "O193": [-0.36, -1.41, 5.32], "O132": [-1.21, 5.37, 1.86], "O81": [-3.76, -3.98, 2.42], "In38": [0.93, -5.46, 2.49], "Zn41": [-3.36, 4.89, 2.44], "O138": [0.58, -5.07, 5.34]}, "top, those over 0.1 Å from the start": {"H271": [0.0, 0.0, 0.0], "O245": [0.19, -0.75, 1.21], "In17": [0.86, 0.29, -1.67], "O140": [-2.45, -0.59, -0.29], "In13": [-1.97, 0.12, 1.6], "O64": [0.48, -2.12, -1.42], "O258": [-1.49, 2.03, 0.71], "Zn60": [-1.48, -2.11, -1.2], "O261": [2.75, -1.94, 1.02], "O85": [-0.82, 0.58, 3.39], "Zn43": [0.35, -1.16, 3.38], "O263": [-1.32, -3.39, 0.32], "In6": [-0.63, 2.54, 2.73], "O129": [-2.27, -1.5, 2.87], "O104": [0.39, -3.17, 2.8], "O78": [-3.72, 1.12, 2.55], "Ga18": [-2.1, -0.34, 4.59], "O193": [-0.54, -1.29, 5.34], "O132": [-1.21, 5.44, 2.01], "O81": [-3.81, -3.85, 2.45], "In38": [0.98, -5.29, 2.75], "Zn41": [-3.28, 4.79, 2.44], "O138": [0.62, -4.91, 5.15]}, "end, those over 0.1 Å from the start": {"H271": [0.13, -0.91, 0.4], "O245": [0.14, -0.5, 1.31], "O140": [-2.51, -0.59, -0.28], "In13": [-1.99, 0.23, 1.6], "O64": [0.35, -1.53, -1.0], "O258": [-1.48, 1.91, 0.41], "In23": [-2.25, 1.17, -1.42], "Zn50": [0.22, 2.86, -0.02], "Zn60": [-1.54, -2.07, -1.17], "O224": [1.18, 2.28, 1.61], "In29": [1.01, -3.09, 0.34], "O243": [1.35, 2.41, -1.61], "O238": [-0.78, 0.79, -2.96], "O261": [2.71, -1.95, 1.07], "O85": [-0.8, 0.56, 3.45], "Zn43": [0.33, -1.21, 3.39], "In6": [-0.46, 2.5, 2.97], "O129": [-2.24, -1.46, 2.85], "O104": [0.43, -3.14, 2.68], "In22": [1.75, -2.94, -3.31], "O78": [-3.71, 1.19, 2.54], "O203": [2.68, -3.34, -1.35], "Ga18": [-2.1, -0.35, 4.61], "O193": [-0.56, -1.27, 5.38], "O132": [-1.29, 5.46, 2.01], "O81": [-3.78, -3.76, 2.37], "In38": [1.09, -5.23, 2.87], "Zn41": [-3.18, 4.76, 2.43], "O138": [0.66, -4.8, 5.14]}}, "other_routes_in_r²SCAN": ["Its top lies 0.08 eV over the given one's.", "It came to the given one's energies again."], "run_times": ["r²SCAN relaxation in our DFT code (270 atoms): 64 s on 16 vCPUs (AMD EPYC).", "r²SCAN single point with a search for lower states in our DFT code, 4 runs (270 atoms): 129 to 324 s each on 16 vCPUs (AMD EPYC, Intel Xeon).", "sketches of the reaction's routes from a model of springs: 5 s on 2 vCPUs (AMD EPYC).", "searches for saddles and their ends with a learned potential, and not DFT (270 atoms): 60 s on one shared H100.", "r²SCAN single point in our DFT code, 4 runs (270 atoms): 50 to 82 s each on 16 vCPUs (AMD EPYC, Intel Xeon).", "r²SCAN relaxation of a reaction's end in our DFT code, 8 runs (270 atoms): 89 to 327 s each on 16 vCPUs (AMD EPYC, Intel Xeon).", "r²SCAN elastic band in our DFT code, 3 runs (270 atoms): 979 to 1,467 s each on 16 vCPUs (AMD EPYC, Intel Xeon).", "HSE06 relaxation in our DFT code (270 atoms): 32 s on one H200.", "HSE06 single point with a search for lower states in our DFT code (270 atoms): 598 s on 32 vCPUs (AMD EPYC).", "HSE06 relaxation of a reaction's end in our DFT code, 2 runs (270 atoms): 15 s each on one H200.", "HSE06 elastic band in our DFT code (270 atoms): 99 s on one H200.", "HSE06 single point with a search for lower states in our DFT code, 3 runs (270 atoms): 38 to 42 s each on one H200.", "HISS single point with a search for lower states in our DFT code, 3 runs (270 atoms): 59 to 70 s each on one H200.", "HISS single point with a search for lower states in our DFT code (270 atoms): 909 s on 32 vCPUs (Intel Xeon).", "r²SCAN displacements of hydrogen in our DFT code, 3 runs (270 atoms): 143 to 259 s each on 16 vCPUs (AMD EPYC, Intel Xeon)."]}